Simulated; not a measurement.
{"formula": "YHf3Ir2", "space_group": "Pmc2_1", "property": "plasma frequency and Fermi velocity", "method": {"name": "r²SCAN", "program": "The DFT code and BoltzTraP2 26.3.1", "known_error": "In our tests on 28 metals, its plasma frequencies missed the measured ones by 13% in the median and were mostly too high, most of all in the magnets Fe and FeSn, at 1.7 and 2.6 times the measured."}, "notes": ["BoltzTraP2 interpolated the bands from 380 irreducible k-points. The sums over the Fermi surface are at 300 K, without spin–orbit coupling. The plasma frequency is Drude's, unscreened. All electrons are taken to have one mean free path λ, which isn't calculated. Correlations that make electrons heavier are left out."], "values": {"plasma_frequency_eV": 2.44, "rms_fermi_velocity_1e5_m_per_s": 2.39, "resistivity_times_mean_free_path_1e-16_ohm_m2": 21.9, "lowest_plasma_frequency_eV": 2.03, "highest_plasma_frequency_eV": 2.98, "resistivity_times_mean_free_path_along_best_axis_1e-16_ohm_m2": 15.1, "resistivity_times_mean_free_path_along_worst_axis_1e-16_ohm_m2": 29.5}, "structure": {"cell": {"a": 4.527, "b": 8.2, "c": 6.753}, "sites": [["Y", "2a", 0, 0.0719, 0], ["Hf", "2a", 0, 0.3343, 0.3645], ["Hf", "2b", 0.5, 0.1796, 0.6558], ["Hf", "2b", 0.5, 0.4253, 0.0203], ["Ir", "2a", 0, 0.3469, 0.7562], ["Ir", "2b", 0.5, 0.17, 0.2661]], "relaxed_in": "r²SCAN", "starting_structure": "a calculated one from the Alexandria database"}, "ground_state": {"method": "r²SCAN", "program": "dft", "energy_above_hull_meV_per_atom": 22, "magnetic_order": "none"}, "notes_on_the_results": {"notes": ["The plasma frequency is 2.98 eV along a, 2.22 along b and 2.03 along c, with a root mean square of 2.44. On their own k-mesh, these sums have 0.83 states per eV and atom at the Fermi level.", "The resistivity times λ is 15.1 × 10⁻¹⁶ Ω m² along a, 27.0 along b and 29.5 along c, with a harmonic mean of 21.9."]}, "run_times": {"this_property": ["r²SCAN single point with band energies, 5 runs (12 atoms, 200 k-points): from 22 s (bands at 60 k-points) to 57 s (bands at 320 k-points) on 16 vCPUs (AMD EPYC), summing to 3.6 min.", "BoltzTraP2, band interpolation and Boltzmann transport, 3 runs (12 atoms, 8 bands): from 3 s (60 irreducible k-points) to 4 s (380 irreducible k-points) on 4 vCPUs (AMD EPYC), summing to 10 s.", "Together these used 58 vCPU-minutes."]}}